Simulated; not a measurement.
{"formula": "C34H28CoN4O10", "space_group": "P-1", "property": "effective masses", "method": {"name": "r²SCAN+rVV10 without spin–orbit coupling or phonons, as the bare bands' conductivity masses, averaged over each edge's carriers at 300 K", "program": "The DFT code and BoltzTraP2 26.3.1"}, "notes": ["A carrier's mass is the harmonic mean over directions.", "The distance to the next band is the least at one k-point, among the states within 0.1 eV of the edge.", "A density-of-states mass is that of one band with both spins which would hold as many carriers.", "The moments are held in their order, which a real crystal may have lost at 300 K. Another order, even of nearly the same energy, can halve or double a heavy mass.", "Values are capped at 50 mₑ. A heavier mass is only rough, and the interpolation's noise can make it far too light.", "Coordinates of k are in the reciprocal axes of the conventional cell.", "The remaining notes are on the crystal's structure and ground state.", "Without a U, the gap in r²SCAN+rVV10 of a compound with moments on an open d shell can be several times too narrow.", "r²SCAN+rVV10 can choose the wrong magnetic order, or give one to a crystal that really has none."], "caution": "Some of these results are doubtful; see the notes after them.", "structure": {"cell": {"a": 8.815, "b": 9.651, "c": 9.927, "alpha": 93.26, "beta": 115.22, "gamma": 106.4}, "sites": [["N", "2i", 0.0229, 0.152, 0.172], ["N", "2i", 0.3712, 0.8988, 0.6505], ["H", "2i", 0.0105, 0.3159, 0.0474], ["H", "2i", 0.0187, 0.4956, 0.2399], ["H", "2i", 0.0357, 0.0024, 0.3126], ["H", "2i", 0.0521, 0.4031, 0.6187], ["H", "2i", 0.0597, 0.1729, 0.5244], ["H", "2i", 0.135, 0.8553, 0.1849], ["H", "2i", 0.2811, 0.908, 0.1268], ["H", "2i", 0.2381, 0.5435, 0.001], ["H", "2i", 0.2921, 0.958, 0.441], ["H", "2i", 0.3549, 0.7571, 0.3288], ["H", "2i", 0.3535, -0.0045, 0.6955], ["H", "2i", 0.4749, 0.5658, 0.3578], ["H", "2i", 0.4554, 0.8338, 0.8568], ["H", "2i", 0.4759, 0.3738, 0.2362], ["Co", "1a", 0, 0, 0], ["C", "2i", 0.0203, 0.2882, 0.1545], ["C", "2i", 0.0242, 0.3879, 0.2619], ["C", "2i", 0.0238, 0.4396, 0.5116], ["C", "2i", 0.0329, 0.3469, 0.3975], ["C", "2i", 0.0366, 0.1139, 0.3033], ["C", "2i", 0.0455, 0.2076, 0.4189], ["C", "2i", 0.1663, 0.2612, 0.8932], ["C", "2i", 0.3417, 0.8802, 0.5058], ["C", "2i", 0.3367, 0.3848, 0.9371], ["C", "2i", 0.3529, 0.5244, -0.0005], ["C", "2i", 0.3778, 0.7689, 0.4457], ["C", "2i", 0.4441, 0.6726, 0.536], ["C", "2i", 0.4346, 0.8093, 0.7412], ["C", "2i", 0.4808, 0.5566, 0.4685], ["C", "2i", 0.4709, 0.6947, 0.6867], ["C", "2i", 0.4755, 0.2127, 0.8654], ["C", "2i", 0.485, 0.3596, 0.9361], ["O", "2i", 0.0212, 0.2753, 0.8032], ["O", "2i", 0.183, 0.1557, 0.9609], ["O", "2i", 0.2082, 0.9429, 0.1645], ["O", "2i", 0.3378, 0.1425, 0.7424], ["O", "2i", 0.3916, 0.8266, 0.0671]], "relaxed_in": "r²SCAN+rVV10", "starting_structure": "a measured one from the Crystallography Open Database"}, "values": {"electron_mass_mₑ": 6.6, "electron_masses_by_direction_mₑ": {"along b": 2.2, "at 18° from [101]": "over 50", "at 11° from [10−1]": "over 50"}, "electron_mass_within_layers_mₑ": 6.0, "electron_density_of_states_mass_mₑ": 9.2, "effective_density_of_conduction_states_at_300_K_per_cm3": 7e+20, "conduction_bottom_at": "zone-boundary point k = (0.5, 0, 0)", "distance_to_the_next_conduction_band_of_its_spin_eV": 0.53, "distance_to_the_conduction_bottom_of_the_other_spin_eV": 0.0, "hole_mass_mₑ": 19, "hole_masses_by_direction_mₑ": {"along [011]": 6.7, "at 11° from [110]": "over 50", "at 14° from [101]": "over 50"}, "hole_mass_within_layers_mₑ": 13, "hole_density_of_states_mass_mₑ": 8.6, "effective_density_of_valence_states_at_300_K_per_cm3": 6.3e+20, "valence_top_at": "zone-boundary point k = (0.5, −0.5, 0)", "distance_to_the_next_valence_band_of_its_spin_eV": 0.05, "distance_to_the_valence_top_of_the_other_spin_eV": 0.25}, "ground_state": {"method": "r²SCAN+rVV10", "program": "dft", "energy_above_hull_meV_per_atom": 194, "magnetic_order": "ferromagnetic", "kind_of_order_is_decided_in_this_method": false}, "notes_on_the_results": {"notes": ["The conduction band comes within 0.02 eV of its bottom at the zone-boundary point k = (0, 0, 0.5) too.", "Electrons, whose edge lies at the zone-boundary point k = (0.5, 0, 0): 2.24 mₑ along b, 210 at 18° from [101] and 740 at 11° from [10−1], with a harmonic mean of 6.63. Within the layers the mass runs from 3.00 mₑ at 14° from the normal to the ac plane to 730 at 8° from [10−1], with a harmonic mean of 5.98, or 5.66 with the heavier counted as 50. Their band comes within 0.02 eV of that edge at the zone-boundary point k = (0, 0, 0.5), where the gap counts as direct. Their density-of-states mass, that of one band with both spins which would hold as many carriers as all their valleys do, is 9.24 mₑ. At the edge's own wavevector, the next band of its spin lies 0.75 eV higher. Among the states within 0.1 eV of the edge, that vertical distance falls to about 0.53 eV. The other spin's edge lies at about the same level.", "The valence band comes within 0.02 eV of its top at the zone-boundary point k = (0, 0, 0.5) too.", "Holes, whose edge lies at the zone-boundary point k = (0.5, −0.5, 0): 6.71 mₑ along [011], 130 at 11° from [110] and 1300 at 14° from [101], with a harmonic mean of 19.0. Within the layers the mass runs from 6.71 mₑ along [011] to 130 at 11° from [110], with a harmonic mean of 12.7, or 11.8 with the heavier counted as 50. Their band comes within 0.02 eV of that edge at the zone-boundary point k = (0, 0, 0.5), where the gap counts as direct. Their density-of-states mass, that of one band with both spins which would hold as many carriers as all their valleys do, is 8.59 mₑ. At the edge's own wavevector, the next band of its spin lies 0.07 eV lower. Among the states within 0.1 eV of the edge, that vertical distance falls to about 0.05 eV. The other spin's edge lies about 0.25 eV lower.", "The gap of these bands, 0.58 eV, is well under HSE06's, 2.23, but HSE06 can overstate the gaps of such compounds, so either may be the nearer.", "The real crystal may be a metal, without these band edges.", "The remaining notes are on the crystal's structure and ground state.", "Its volume ends 5% smaller than in the measured structure from which it began. The calculation leaves out thermal and zero-point expansion.", "The magnetic order is undecided, since the lowest states are too close to rank with confidence. The spins lie 8.8 Å or more apart and hardly couple, so they would be paramagnetic at all but the lowest temperatures."], "on_the_method": {"known_error": "We have no test on magnets or on bands as narrow as its electrons' and holes', whose masses depend strongly on the functional, and whose real carriers often hop as small polarons."}}, "run_times": {"this_property": ["r²SCAN+rVV10 single point with band energies, 5 runs (77 atoms, 72 k-points, spin-polarised): from 87 s (bands at 1 k-point) to 5.0 min (bands at 320 k-points) on 16 vCPUs (AMD EPYC), summing to 19 min.", "BoltzTraP2, band interpolation and Boltzmann transport (77 atoms, 5 bands, 300 irreducible k-points): 3 s on 4 vCPUs (AMD EPYC).", "Together these used 4.9 vCPU-hours."]}}